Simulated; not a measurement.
{"formula": "SrGe7P12", "space_group": "R-3", "property": "surface energy and band edges", "of": {"face": "(1 0 -1 1)", "terminations": ["Sr, with Ge at 0.54 Å beneath it as cut", "Ge, with P at 0.40 Å beneath it as cut"]}, "method": {"name": "r²SCAN on a slab, with HSE06 for the band edges that are marked so", "program": "dft", "known_error": "In our tests on ten faces, ionisation energies were on average 0.4 eV off in HSE06 and 0.8 in r²SCAN, and up to 1.1 and 1.7 too low (MgO), and seven faces' affinities 0.3 and 0.4 eV off on average, and up to 0.9 and 1.2; the surface energy is untested."}, "notes": ["The cut breaks 9.9 Sr–P (3.47 to 3.73 Å), 3.3 Ge–P (2.33 Å) and 1.6 Ge–Ge (2.44 Å) bonds per nm², for the two new faces together.", "The slab's two sides differ, so its energy and stress are their means, and any pair of numbers is in the order of the terminations.", "The slab is bare and stoichiometric. A learned potential (PET-OMat) chose its cut and starting positions, from which r²SCAN relaxed it, with its middle held. A reconstruction may have been missed.", "The remaining notes are on the crystal's structure and ground state.", "The gap in r²SCAN is typically 20 to 30% too narrow, by our tests."], "caution": "Some of these results are doubtful; see the notes after them.", "values": {"mean_surface_energy_J_per_m2": 0.55, "ionisation_energy_eV": [3.76, 5.25], "electron_affinity_eV": [2.52, 4.01], "ionisation_energy_hse06_eV": [3.95, 5.43], "electron_affinity_hse06_eV": [2.38, 3.86], "mean_tensile_surface_stress_averaged_over_directions_N_per_m": 0.2, "outer_atoms_move_out_from_slab_middle_A": [{"Sr": -0.84}, {"Ge": -0.93}]}, "structure": {"cell": {"a": 12.709, "c": 9.214}, "sites": [["Sr", "3a", 0, 0, 0], ["Ge", "3b", 0, 0, 0.5], ["Ge", "18f", 0.0302, 0.429, 0.0465], ["P", "18f", 0.0046, 0.5696, 0.7033], ["P", "18f", 0.0664, 0.8949, 0.6853]], "relaxed_in": "r²SCAN", "starting_structure": "a guess, made by putting other elements into another crystal's structure, and relaxing or resizing it with learned potentials", "slab": {"atoms": 60, "thickness_A": 21.2, "surface_cell": {"a": 7.95, "b": 7.95, "gamma": 106.0}}}, "ground_state": {"method": "r²SCAN", "program": "dft", "energy_above_hull_meV_per_atom": 0, "magnetic_order": "none"}, "notes_on_the_results": {"notes": ["Relaxing forms new Ge–P bonds of 2.38 Å in place of severed ones.", "It moves Ge atoms by up to 1.2 Å, so the values are of a face that has rearranged, and may no longer end as it was cut.", "Another cut of this face, which the learned potential puts about as low or lower, wasn't calculated to the end or failed a check."]}, "run_times": {"this_property": ["The learned potential PET-OMat, first guess at the structure, which DFT may not use (20 atoms): 11 s on 4 vCPUs (AMD EPYC).", "The learned potential PET-OMat, screening and relaxations of candidate slabs, 3 runs (at most 128 atoms): from 2.0 min (1 face) to 11 min (14 faces) on 16 vCPUs (AMD EPYC), summing to 16 min.", "r²SCAN single point, 22 runs: from 18 s (20 atoms, 96 k-points) to 11 min (180 atoms, 18 k-points, cell with vacuum) on 16 vCPUs (Intel Xeon), summing to 42 min.", "r²SCAN single point, 2 runs (20 atoms, 36 k-points): 37 s each on 4 vCPUs (Intel Xeon).", "r²SCAN relaxation in a fixed cell, 10 runs (cell with vacuum): from 58 s (40 atoms, 9 k-points, 12 steps) to 11 min (180 atoms, 8 k-points, 9 steps) on 16 vCPUs (Intel Xeon), summing to 36 min.", "r²SCAN single point with band energies, 4 runs (cell with vacuum): from 1.8 min (60 atoms, 9 k-points, bands at 20 k-points) to 17 min (180 atoms, 18 k-points, bands at 10 k-points) on 16 vCPUs (Intel Xeon), summing to 28 min.", "r²SCAN single point with band energies, 2 runs (20 atoms, bands at 1 k-point): 8 s (3×3×3 k-mesh) and 13 s (54 k-points) on 4 vCPUs (Intel Xeon).", "HSE06 single point with band energies (20 atoms, 54 k-points, bands at 3 k-points): 71 s on 16 vCPUs (Intel Xeon).", "HSE06 single point, 3 runs (cell with vacuum): from 63 s (40 atoms, 4 k-points) to 7.1 min (80 atoms, 4 k-points) on 16 vCPUs (Intel Xeon), summing to 10 min.", "Together these used 36 vCPU-hours.", "These runs were for 5 cuts of its faces together."]}}